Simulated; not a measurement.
{"step": "Si–H → bare Si + H on a nearby anion, in a cell of charge +1", "site": "a dangling bond on Si, backed by two Si and one O", "place": "0.5 Å into the Si from interface 4, the lower (001) face of Si under SiO₂", "stack": "HfO₂/SiO₂ on Si(001)", "series": ["H that leaves one passivated site, to end on a nearby anion (at H114, a dangling bond on Si, backed by two Si and one O) in a stack of HfO₂/SiO₂ on Si(001), by the charge", "X–H → bare X + H on a nearby anion, in a cell of charge +1 (X is the site's own atom), at the dangling bond that H114 leaves in a stack of HfO₂/SiO₂ on Si(001), and in stacks of the same bonding, by the channel's share of Ge"], "model": "The clean cell has 289 atoms and is 10.9 × 10.9 Å in the plane. It repeats 16 Å of Si, 6 Å of amorphous SiO₂, 10 Å of amorphous HfO₂ and 6 Å of amorphous SiO₂, with no vacuum. The cell is a periodic stack of 16 Å of Si(001), at its own r²SCAN lattice in the plane, and 10 Å of amorphous HfO₂, of about 9.5 g/cm³, with 6 Å of amorphous SiO₂ between them on each side. The channel's two faces have 24 Si–O and 4 Si–H bonds, and 2 Si–Si between their own atoms. The film has just enough oxygen to close every shell. The learned potentials NEP89 and PET-MAD melted the film and cooled it over about 160 ps, with restraints that kept the faces' chosen bonds, the layers and a small dipole, and kept it from crystallising. It was chosen from several such quenches for a clean gap and a weak field in the channel, in r²SCAN. r²SCAN made and undid 24 defects in it, to let it settle, and relaxed its atoms and its period. A real interface has many local structures, and this is only one model.", "method": "Plane-wave PAW DFT in our DFT code, with waves that fade out about a cutoff of 510 eV and end at 561, the one k-point (¼, ¼, ¼) and 0.01 eV of Gaussian smearing. A model of springs sketched routes for this step, with its possible partners and the sides from which they meet. A learned potential followed those, and proposed 3 routes. The meta-GGA r²SCAN took a single point at each one's top, and relaxed the ends of each, with all atoms free in a fixed lattice. It ran a climbing-image nudged elastic band of five inner images on 1 of them. The values in the screened hybrid HSE06 and the double range-separated hybrid HISS are single points on r²SCAN's structures. A charge's periodic images are removed by this study's own solution of Komsa and Pasquarello's model for layered dielectrics. A band edge is the bulk's in the same functional, lined up by the potential in its layer. Every functional's start, top and end were solved with a search for lower electronic states. This is one step at one site of one model, and another mechanism can be lower. The energies have no vibrations, tunnelling or temperature.", "known_errors": "Against 10 measured activation energies of H₂'s reaction with dangling bonds and of the H's loss, with zero-point terms, HSE06 was 0.35 eV off on average (16% of their size). That missed our marks, but beat predicting no change between like cases. The others' mean misses were: HISS 0.36 eV (17%), r²SCAN 0.39 eV (18%). At the Si and Ge of a channel, its barriers counted from H₂ in the gas were on average 0.33 eV too low (21%), and its energies to free an H atom 0.48 eV too high (18%). Some of the measured barriers count from H₂ dissolved in the oxide, which could move that first error by 0.1 eV (6%) either way. Those are all in Si, SiGe, SiC or SiO₂, and no other material's, passivant's or step's energy was checked. This stack's HSE06 barrier for holes from Si into amorphous SiO₂, as a mean over its interfaces, is 0.61 eV (14%) under the median of 4 laboratories' measurements. This stack's HSE06 barrier for holes from amorphous HfO₂ into amorphous SiO₂, as a mean over its interfaces, is 0.54 eV (53%) under the median of 2 laboratories' measurements. This stack's HSE06 barrier for electrons from the valence edge of Si into amorphous SiO₂, as a mean over its interfaces, is 0.63 eV (15%) under the median of 2 laboratories' measurements. In 162 cases drawn at random, a wider search from another seed found a top over 0.1 eV lower in r²SCAN for 11, by up to 1.05 eV (65% of its barrier). In 124 cases, VASP's r²SCAN barrier on the same structures differed by 0.01 eV on average (0.9%).", "notes": ["The hybrids' values are single points on r²SCAN's path.", "In r²SCAN another route's end, with the products placed otherwise, lies 0.31 eV under this one's, so the barrier from there is that much higher.", "In HSE06, HISS and r²SCAN the start has a hole in the stack's own bands, or on atoms further from the site. Its energy then may depend on this thin cell, so no barrier or reaction energy uses it.", "In HSE06, HISS and r²SCAN the top has a hole in the stack's own bands, or on atoms further from the site. Its energy then may depend on this thin cell, so no barrier or reaction energy uses it."], "conventions": "The reaction energy is the end's less the start's. Each is this route's own local minimum, with the reactants or the products side by side, and their lowest form can lie well under it. Atoms keep their numbers in the clean stack, but for added ones and the site's own H, which follow those, and z runs across the layers. Each near atom is given in one periodic image, so a bond may cross the cell's edge. An IAO charge is an atom's charge in our DFT code's intrinsic atomic orbitals. This thin cell's gap is wider than the bulk's, so it can hold a carrier on atoms that it would leave in a thick layer.", "bonds_in_r²SCAN": {"broken": ["Si4–H290"], "formed": ["O115–H290"]}, "eV over the neutral passivated site alone and a hole at the valence edge of Si": {"end": {"HSE06": 2.03, "HISS": 1.97, "r²SCAN": 2.31}}, "paths": {"r²SCAN": {"distance_along_it_angstrom": [0.0, 0.7, 1.48, 2.34, 3.17, 4.05, 4.89], "uncorrected_energy_eV": [0.0, 0.07, 0.66, 2.54, 2.17, 2.15, 2.09], "lengths_angstrom": {"Si4–H290": [1.49, 1.49, 1.55, 2.27, 3.04, 3.61, 4.38], "O115–H290": [3.1, 2.81, 2.16, 1.14, 0.98, 0.97, 0.98]}}}, "hydrogen's_vibrations_in_r²SCAN": {"moving_atoms_with_all_others_held": ["H290"], "harmonic_modes_per_cm": {"start": [643, 734, 2156], "top": [204, 890, 1257], "end": [515, 1144, 3412]}, "note": "The top's unstable mode needs atoms that are held here, so it isn't among these, and the top's zero-point term keeps a mode too many.", "zero_point_energy_to_add_eV": {"barrier": {"H": -0.073, "D": -0.052}, "reverse_barrier": {"H": -0.169, "D": -0.119}, "reaction_energy": {"H": 0.095, "D": 0.067}}}, "electrons_in_HSE06": {"gap of Si, eV": 1.13, "start": {"iao_charges": {"H290": -0.1, "Si4": 0.71, "O115": -0.9}, "hirshfeld_spins": {"Si11": 0.02, "Si12": 0.02, "Si2": 0.01, "Si3": 0.01}}, "top": {"iao_charges": {"H290": 0.28, "Si4": 0.28, "O115": -0.75}, "hirshfeld_spins": {"Si4": 0.02, "Si7": 0.02, "Si10": 0.02, "Si1": 0.02}}, "end": {"iao_charges": {"H290": 0.44, "Si4": 0.52, "O115": -0.72}, "hirshfeld_spins": {"Si4": 0.59}, "localised orbitals over the valence edge of Si": [{"eV": -0.47, "spin": "up", "filling": 1.0, "largest_shares": {"Si4": 0.37, "Si10": 0.08, "Si15": 0.06}}, {"eV": 1.23, "spin": "down", "filling": 0.0, "largest_shares": {"Si4": 0.28, "Si10": 0.06, "Si15": 0.05}}]}}, "ends_in_r²SCAN": {"start": [{"atom": "H290", "bonds_angstrom": {"Si4": 1.486}}, {"atom": "Si4", "bonds_angstrom": {"H290": 1.486, "O110": 1.636, "Si10": 2.344, "Si15": 2.354}, "bond_angles_degrees": [103.7, 104.0, 109.2, 111.9, 113.4, 113.7]}, {"atom": "O115", "bonds_angstrom": {"Si185": 1.615, "Si5": 1.636}, "bond_angles_degrees": [139.3]}], "end": [{"atom": "H290", "bonds_angstrom": {"O115": 0.979}}, {"atom": "Si4", "bonds_angstrom": {"O110": 1.641, "Si10": 2.336, "Si15": 2.344}, "bond_angles_degrees": [103.7, 104.1, 115.0]}, {"atom": "O115", "bonds_angstrom": {"H290": 0.979, "Si185": 1.736, "Si5": 1.829}, "bond_angles_degrees": [108.7, 111.2, 132.6]}]}, "near_atoms_in_r²SCAN_angstrom": {"start": {"H290": [-1.2, -1.09, -0.22], "O115": [1.11, 0.98, -0.29], "Si4": [-1.85, -1.66, 0.99], "Si185": [0.77, 1.45, -1.8], "Si5": [1.56, 1.64, 1.14], "O152": [-0.85, 1.78, -1.82], "O199": [1.22, 0.27, -2.8], "Si14": [2.53, -0.14, 2.3], "Si13": [-0.28, 2.62, 2.24], "Si15": [-0.32, -2.85, 2.33], "O161": [1.75, 2.72, -2.08], "Si10": [-3.13, -0.11, 2.2], "O110": [-2.94, -2.8, 0.53], "O108": [2.36, -2.93, 0.81], "Si8": [3.5, -1.78, 0.83], "O118": [3.76, -1.46, -0.75], "Si18": [-1.69, 1.22, 3.56], "O177": [2.21, -3.22, -2.1], "Si6": [3.23, 3.42, 1.18], "Si154": [3.71, -2.55, -2.0], "Si3": [-3.95, -4.0, 0.94], "O155": [-3.63, -3.06, -2.53], "Si20": [-1.62, -4.24, 3.71], "Si19": [-4.43, -1.52, 3.58]}, "top, those over 0.1 Å from the start": {"H290": [0.0, 0.0, 0.0], "O115": [0.8, 0.78, -0.24], "Si4": [-1.56, -1.41, 0.84], "Si185": [0.67, 1.38, -1.83], "O199": [1.15, 0.19, -2.8], "O161": [1.76, 2.57, -1.93], "O110": [-2.69, -2.62, 0.42], "Si3": [-3.73, -3.8, 0.87]}, "end, those over 0.1 Å from the start": {"H290": [1.85, 0.11, -0.52], "O115": [1.26, 0.88, -0.37], "Si185": [0.76, 1.51, -1.91], "Si5": [1.61, 1.67, 1.24], "O118": [3.63, -1.39, -0.75]}}, "run_times": ["r²SCAN relaxation in our DFT code (289 atoms): 156 s on 16 vCPUs (AMD EPYC).", "r²SCAN single point with a search for lower states in our DFT code, 4 runs (289 atoms): 184 to 302 s each on 32 vCPUs (AMD EPYC, Intel Xeon).", "sketches of the reaction's routes from a model of springs: 3 s on 2 vCPUs (AMD EPYC).", "searches for saddles and their ends with a learned potential, and not DFT (289 atoms): 14 s on one shared H100.", "r²SCAN single point in our DFT code, 3 runs (289 atoms): 132 to 166 s each on 16 vCPUs (AMD EPYC).", "r²SCAN relaxation of a reaction's end in our DFT code, 6 runs (289 atoms): 195 to 512 s each on 16 vCPUs (AMD EPYC).", "r²SCAN elastic band in our DFT code (289 atoms): 2,836 s on 32 vCPUs (AMD EPYC).", "HSE06 single point with a search for lower states in our DFT code, 3 runs (289 atoms): 67 to 82 s each on one H200.", "HSE06 single point with a search for lower states in our DFT code (289 atoms): 75 s on one H100.", "HISS single point with a search for lower states in our DFT code, 2 runs (289 atoms): 82 to 106 s each on one H100.", "HISS single point with a search for lower states in our DFT code, 2 runs (289 atoms): 92 to 133 s each on one H200.", "r²SCAN displacements of hydrogen in our DFT code, 3 runs (289 atoms): 576 to 642 s each on 16 vCPUs (AMD EPYC)."]}